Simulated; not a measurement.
{"formula": "Na3Sn2Cl7", "space_group": "Cmc2_1", "property": "orbital make-up of the electronic states", "method": {"name": "r²SCAN+rVV10, with Löwdin's projections of the states", "program": "our DFT code", "known_error": "In our tests on 61 crystals, our DFT code and VASP agreed within 0.05 eV on a centre and 1 point on a share nine times in ten, but another choice of orbitals often changes a share by 10 to 60% of itself, and typically moves a centre by 0.1 eV, or by 0.3 for an early metal's d and 0.7 for a metal's p."}, "notes": ["Our DFT code projects the states on free atoms' orbitals, made orthogonal by Löwdin's method, and our own script averages over energy, so counts and shares are approximate.", "A shell's centre is the mean energy of the middle 80% of its filled states, over all its element's atoms, and its marks are the means around their 10% and 90% points. Its count includes its share of the bonds, so a formally empty shell has one too.", "Energies are from the valence-band top, and states are counted down to −17 eV. A shell may have gaps between its marks, so its centre is a mean and needn't be a level. Weight in a distant band can pull a mark far out, and the centre too.", "The shares of the highest filled and the lowest empty state are means over any states that are degenerate with them. Those within 0.3 eV can differ, since a flatter band nearby can outweigh that state.", "The rest of the states lies in shells that aren't named, such as most elements' outer s, or in no orbital, as between the atoms. Most metals' empty p shells aren't projected on, so their neighbours' counts and shares take in part of that weight.", "These states are calculated without spin–orbit coupling, which would split Sn 5p.", "The remaining notes are on the crystal's structure and ground state.", "The gap of a halide in r²SCAN+rVV10 is typically 25 to 35% too narrow, by our tests."], "caution": "The crystal's structure or ground state is in some doubt; see the notes after the results.", "structure": {"cell": {"a": 23.43, "b": 6.978, "c": 7.549}, "sites": [["Na", "4a", 0, 0.2889, 0], ["Na", "8b", 0.2, 0.2637, 0.1293], ["Sn", "8b", 0.1005, 0.2178, 0.5438], ["Cl", "4a", 0, 0.0258, 0.7421], ["Cl", "8b", 0.0767, 0.4655, 0.2223], ["Cl", "8b", 0.1596, 0.0738, 0.8117], ["Cl", "8b", 0.2016, 0.3836, 0.4786]], "relaxed_in": "r²SCAN+rVV10", "starting_structure": "a calculated one from the Alexandria database"}, "values": {"filled_shells": {"Sn 5s": {"electrons_per_atom": 1.9, "centre_eV": -4.69, "lower_mark_eV": -8.0, "upper_mark_eV": -0.4}, "Sn 5p": {"electrons_per_atom": 1.4, "centre_eV": null, "lower_mark_eV": null, "upper_mark_eV": -1.6}, "Cl 3p": {"electrons_per_atom": 5.6, "centre_eV": -2.76, "lower_mark_eV": -4.3, "upper_mark_eV": -1.7}}, "shares_within_0.3_eV_of_the_valence_band_top_percent": {"Cl 3p": 57, "Sn 5s": 35, "Sn 5p": 5, "the rest": 2}, "shares_within_0.3_eV_of_the_conduction_band_bottom_percent": {"Sn 5p": 74, "Cl 3p": 11, "Sn 5s": 1, "the rest": 14}, "shares_of_the_highest_filled_state_percent": {"Cl 3p": 56, "Sn 5s": 37, "Sn 5p": 6, "the rest": 1}, "shares_of_the_lowest_empty_state_percent": {"Sn 5p": 75, "Cl 3p": 8, "the rest": 16}}, "ground_state": {"method": "r²SCAN+rVV10", "program": "our DFT code", "energy_above_hull_meV_per_atom": 43, "magnetic_order": "none"}, "notes_on_the_results": {"notes": ["Part of Sn 5p lies far down, among the s bands, which pull its lower mark down to −15.1 eV, and can pull its centre too, which comes out at −5.06 eV, so neither is given as a value.", "The remaining notes are on the crystal's structure and ground state.", "The crystal's relaxation moved far from the starting structure."]}, "run_times": {"this_property": ["Our DFT code, r²SCAN+rVV10 single point with density of states (24 atoms, 4×4×4 k-mesh, 648-point k-mesh for the density of states): 4.3 min on 16 vCPUs (Intel Xeon)."]}}